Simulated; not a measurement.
{"series": "desorption of a radical, as the reaction changes (crystal: GaSb; face: (110); cover of the other sites: none; other atom's group: nothing; at a surface Ga atom)", "what_changes": "the reaction", "about": "These values are gathered from the members' own records, and the series may have further members that aren't given here. A pair of members is compared in the methods that have both. The methods disagree on it if two put it in opposite orders, each by more than any stated margin, and it's otherwise too close to tell if one is within that margin. Signs are counted likewise. A percentage is null where the mean size is within the margin. Agreement between methods doesn't show that they're right.", "quantities": [{"quantity": "the desorption energy, in eV", "methods_and_checks": ["Plane-wave PAW DFT on slabs in the DFT code, with no zero-point terms. A learned potential proposed the structures, r²SCAN+rVV10 converged them, and any other method is a single point on those. Too few measurements were found to check this sort of step. Against the measured barrier to methyl's desorption from GaAs(001), whose face and coverage needn't be ours, r²SCAN+rVV10 was 0.37 eV too low (19% of its size). On the same structures the error was 0.26 eV (13%) in HSE06-D3(BJ), 0.36 eV (18%) in rev-vdW-DF2, 0.74 eV (38%) in RPBE. RPBE has no dispersion term, so can put a state that dispersion binds, as it does a large adsorbed molecule, far too high. The methods' agreement is therefore also counted without it."], "members": [{"member": "CH₃* → CH₃(g)", "note": "The program warned of one of its states in HSE06-D3(BJ).", "r²SCAN+rVV10": 1.5, "HSE06-D3(BJ)": 1.45, "rev-vdW-DF2": 1.65, "RPBE": 1.25}, {"member": "Cl* → Cl(g)", "note": "The program warned of one of its states in HSE06-D3(BJ).", "r²SCAN+rVV10": 2.99, "HSE06-D3(BJ)": 2.79, "rev-vdW-DF2": 3.0, "RPBE": 2.61}, {"member": "C₂H₅* → C₂H₅(g)", "note": "The program warned of one of its states in HSE06-D3(BJ).", "r²SCAN+rVV10": 1.33, "HSE06-D3(BJ)": 1.3, "rev-vdW-DF2": 1.47, "RPBE": 0.96}, {"member": "H* → H(g)", "note": "The program warned of one of its states in HSE06-D3(BJ).", "r²SCAN+rVV10": 1.82, "HSE06-D3(BJ)": 1.55, "rev-vdW-DF2": 1.93, "RPBE": 1.7}], "agreement": {"margin": 0.03, "all methods but RPBE": {"on_each_member's_sign": {"agree": 4, "disagree": 0}, "on_each_pair's_order": {"agree": 6, "disagree": 0}}, "all methods": {"on_each_member's_sign": {"agree": 4, "disagree": 0}, "on_each_pair's_order": {"agree": 6, "disagree": 0}}, "HSE06-D3(BJ) against r²SCAN+rVV10": {"on_each_member's_sign": {"agree": 4, "disagree": 0}, "on_each_pair's_order": {"agree": 6, "disagree": 0}, "mean_difference": -0.138, "mean_absolute_difference_as_percent_of_the_mean_size": 7.2, "mean_absolute_difference_in_changes_between_members_as_percent_of_their_mean_size": 16.4}, "rev-vdW-DF2 against r²SCAN+rVV10": {"on_each_member's_sign": {"agree": 4, "disagree": 0}, "on_each_pair's_order": {"agree": 6, "disagree": 0}, "mean_difference": 0.102, "mean_absolute_difference_as_percent_of_the_mean_size": 5.4, "mean_absolute_difference_in_changes_between_members_as_percent_of_their_mean_size": 8.5}, "RPBE against r²SCAN+rVV10": {"on_each_member's_sign": {"agree": 4, "disagree": 0}, "on_each_pair's_order": {"agree": 6, "disagree": 0}, "mean_difference": -0.28, "mean_absolute_difference_as_percent_of_the_mean_size": 14.7, "mean_absolute_difference_in_changes_between_members_as_percent_of_their_mean_size": 17.0}}}]}